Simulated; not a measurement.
{"formula": "Ti4SnGeN2", "space_group": "P-6m2", "property": "electric field gradients and quadrupole couplings", "method": {"name": "r²SCAN", "program": "dft", "known_error": "In our tests on 74 crystals, 83 quadrupole couplings of various elements lay typically 10% from the measured ones, and within 25% four times in five, though small ones can be far off."}, "notes": ["The gradients are for atoms at rest. Vzz is the tensor's principal value of largest size. A coupling is the size of eQVzz/h, for the isotope's tabulated quadrupole moment Q (Stone, IAEA, INDC(NDS)-0833, 2021). A site's number counts its element's sites in the structure's order.", "Spin–orbit coupling is left out, which can move the gradients at and beside Sn. In our tests it moved some heavy elements' by next to nothing, and Bi's in Bi₂Se₃ by over half."], "caution": "Some of these results are doubtful; see the notes after them.", "values": {"sites": {"Ti1": {"Vzz_1e21_V_per_m2": 0.24, "asymmetry": 0.0, "isotope": "49Ti", "quadrupole_coupling_size_MHz": 1.46, "highest_NQR_line_MHz": 0.312}, "Ti2": {"Vzz_1e21_V_per_m2": 1.27, "asymmetry": 0.0, "isotope": "49Ti", "quadrupole_coupling_size_MHz": 7.57, "highest_NQR_line_MHz": 1.62}, "Sn": {"Vzz_1e21_V_per_m2": -26.1, "asymmetry": 0.0}, "Ge": {"Vzz_1e21_V_per_m2": -19.3, "asymmetry": 0.0, "isotope": "73Ge", "quadrupole_coupling_size_MHz": 91.7, "highest_NQR_line_MHz": 15.3}, "N": {"Vzz_1e21_V_per_m2": 0.04}}}, "structure": {"cell": {"a": 3.073, "c": 13.235}, "sites": [["Ti", "2g", 0, 0, 0.3455], ["Ti", "2h", "1/3", "2/3", 0.1748], ["Sn", "1a", 0, 0, 0], ["Ge", "1d", "1/3", "2/3", 0.5], ["N", "2i", "2/3", "1/3", 0.26]], "relaxed_in": "r²SCAN", "starting_structure": "a calculated one from the Open Quantum Materials Database"}, "ground_state": {"method": "r²SCAN", "program": "dft", "energy_above_hull_meV_per_atom": 56, "magnetic_order": "none"}, "notes_on_the_results": {"notes": ["By Löwdin's projections, N's p orbital along the axis of Vzz holds 1.42 electrons, and the two across it 1.41 each on average. These counts move charge from anions to cations, so they compare only between sites with like neighbours, and to about 0.03 electron. In our tests an imbalance of under 0.2 electron followed the gradient poorly.", "At Ti1, Ti2, Sn and Ge, a coarser mesh of k-points may change the gradient by up to a quarter, or by 0.04 × 10²¹ V/m² where it is small.", "At N the asymmetry comes out as 0.00, with Vzz along c, and 14N's coupling and highest NQR line as 0.017 and 0.013 MHz. Only Vzz is given as a value, and it shows only that the gradient is near zero, since in a metal so small a one may be mostly the k-mesh's noise."]}, "run_times": {"this_property": ["r²SCAN single point with electric field gradients (8 atoms, 5,103 k-points): 21 s on 16 vCPUs (AMD EPYC).", "r²SCAN single point with electric field gradients (8 atoms, 2,205 k-points): 30 s on 4 vCPUs (AMD EPYC).", "r²SCAN single point (8 atoms, 1,024 k-points): 27 s on 4 vCPUs (AMD EPYC).", "Together these used 9.4 vCPU-minutes."]}}